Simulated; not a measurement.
{"formula": "Na2Li2B2O5", "space_group": "Cmcm", "property": "spin–orbit splittings at the band edges", "method": {"name": "r²SCAN with spin–orbit coupling", "program": "dft", "known_error": "In our tests on 11 semiconductors with no atom heavier than tellurium, r²SCAN's split-off energies were typically 5% under the measured ones (in Carrier and Wei, arXiv:cond-mat/0403409), while its gaps are usually too narrow, and its spin splittings have had only one test against measurement (Sakano et al., arXiv:1205.3005)."}, "notes": ["The bands, and so the gap, were made self-consistent with spin–orbit coupling, with no atom moved.", "The crystal has an inversion, which with time reversal keeps every level twofold, so no band's spins are split.", "The remaining notes are on the crystal's structure and ground state.", "The gap in r²SCAN is typically 20 to 30% too narrow, by our tests."], "values": {"r²SCAN_gap_without_the_coupling_eV": 5.12, "r²SCAN_gap_with_the_coupling_eV": 5.12, "valence_top_at": "Γ", "conduction_bottom_at": "Γ", "valence_spin_splitting_meV": 0, "valence_spin_splitting_coefficient_α_eV_Å": 0, "conduction_spin_splitting_meV": 0, "conduction_spin_splitting_coefficient_α_eV_Å": 0}, "structure": {"cell": {"a": 3.275, "b": 9.978, "c": 13.365}, "sites": [["Na", "4a", 0, 0, 0], ["Na", "4c", 0, 0.1235, 0.25], ["Li", "8f", 0, 0.2899, 0.5688], ["B", "8f", 0, 0.4105, 0.1523], ["O", "4c", 0, 0.3552, 0.25], ["O", "8f", 0, 0.3179, 0.0764], ["O", "8f", 0, 0.4561, 0.6355]], "relaxed_in": "r²SCAN", "starting_structure": "a measured one from the Crystallography Open Database"}, "ground_state": {"method": "r²SCAN", "program": "dft", "energy_above_hull_meV_per_atom": 0, "magnetic_order": "none"}, "notes_on_the_results": {"notes": ["Without the coupling, neither edge is a threefold level that lies clear of the other bands, so no split-off energy is given."]}, "run_times": {"this_property": ["r²SCAN+SOC single point with band energies (22 atoms, 48 k-points, with a search for the band edges over many further k-points): 12 s on 16 vCPUs (AMD EPYC)."]}}